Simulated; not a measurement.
{"formula": "CaPt2Si2", "space_group": "I4/mmm", "property": "optical response and colour of a metal", "method": {"name": "r²SCAN", "program": "dft", "known_error": "In our tests on 21 metals, its reflectance near 633 nm missed the measured one by 4 percentage points in the median, but by 19 to 28 in copper, TiN and AuAl₂, and in an earlier test by 38 in VN."}, "notes": ["The spectrum is that of independent particles, without local fields or spin–orbit coupling. The free electrons' damping isn't calculated, but taken as 0.1 eV. The transitions between bands are smeared by 0.1 eV, and their lifetimes, which would smooth peaks and dips, are left out.", "A reflectance is a flat surface's at normal incidence, and the colour is that of its mirror reflection in daylight. They and ε are means over polarisations. The film is free-standing and has that mean ε, and the sunlight is AM1.5G. The sphere is far smaller than the wavelength, and a value for a range is a mean over photon energy.", "The lowest plasmon is taken as the first energy at which ε₁ rises through zero with an ε₂ under 2, or under 5 if that zero is sharp. The strongest peak of energy loss can lie far higher. Over 8 eV ε₁ often grazes zero, so the plasmon can be many eV wide, and another zero could have counted. Its energy hasn't been tested against measurement."], "caution": "The crystal's structure or ground state is in some doubt; see the notes after the results.", "structure": {"cell": {"a": 4.217, "c": 10.104}, "sites": [["Ca", "2a", 0, 0, 0], ["Pt", "4e", 0, 0, 0.3649], ["Si", "4d", 0, 0.5, 0.25]], "relaxed_in": "r²SCAN", "starting_structure": "a calculated one from the Open Quantum Materials Database"}, "values": {"unscreened_plasma_energy_of_free_electrons_eV": 6.35, "least_unscreened_plasma_energy_over_polarisations_eV": 3.96, "polarisation_of_plasmon_and_onset": "across c", "lowest_plasmon_eV": 16.76, "interband_onset_eV": null, "reflectance_percent": {"450 nm": 65, "550 nm": 68, "633 nm": 69, "650 nm": 69}, "permittivity_at_633_nm": {"ε1": -12, "ε2": 18}, "interband_ε2": {"0.5 eV": 41, "0.75 eV": 35, "1 eV": 26, "1.25 eV": 24, "1.5 eV": 23, "2 eV": 17, "3 eV": 5.4, "5 eV": 5.3}, "plasmonic_quality_−ε1/ε2_at_633_nm": 0.67, "colour_CIELAB": {"L*": 86, "a*": -1, "b*": 2, "C*": 3}, "sunlight_absorbed_by_an_opaque_piece_percent": 30, "daylight_through_a_10_nm_film_percent": 26, "width_of_hyperbolic_range_eV": 0.0, "absorption_of_a_small_sphere_in_water_um2_per_um3": {"400 to 700 nm": 24, "700 to 1350 nm": 3.8}, "mean_interband_ε2_from_800_to_2500_nm": 29}, "ground_state": {"method": "r²SCAN", "program": "dft", "energy_above_hull_meV_per_atom": 82, "magnetic_order": "none"}, "notes_on_the_results": {"notes": ["The free electrons' plasma energy is 6.35 eV (7.3 across c and 4.0 along c). The plasmon is given for light polarised across c, where the crystal conducts best. That polarisation's ε₁ first rises through zero at 4.23 eV, but with an ε₂ of 4.6 that is too damped to count as a plasmon. With such a loss a zero counts only if its width is under a fifth of its energy, and this one's width is 4.08 eV. The lowest zero that is sharp, or has little loss, is the plasmon at 16.76 eV.", "For light polarised across c, the ε₂ of the transitions between bands is already over 1 at 0.3 eV, the lowest energy that is looked at, so no onset is given. A clear window, in which it stays under 1 just above the plasmon, is looked for only where the plasmon lies under 5 eV.", "At 633 nm, depending on the polarisation, it reflects 70% across c and 66% along c, a contrast of 4 points.", "Between 0.5 and 5 eV, a small sphere of it in water absorbs with its most prominent peak at 3.25 eV, where its cross-section for each volume is 73 μm² per μm³ and ε is −2.9 + 3.6i. The sphere's plasmon needs ε₁ near −3.5 and a small ε₂.", "From 0.59 eV to 1.56 eV, ε₁ is negative for one polarisation and positive for another, and that is the widest of several such stretches. But to count as hyperbolic it has to be larger in size than ε₂ in both, and no such range is 0.05 eV wide. Within that stretch it comes nearest at 0.72 eV, where ε is −96 + 48i across c and 11 + 43i along c.", "The remaining notes are on the crystal's structure and ground state.", "The crystal lies 82 meV per atom above another structure of this formula, one built by analogy with a form of CaPt₂Ge₂, in space group P4/nmm."]}, "run_times": {"this_property": ["r²SCAN single point with independent-particle optics (5 atoms, 600 k-points, 71 bands, k·p interpolation between the k-points): 54 s on 4 vCPUs (Intel Xeon)."]}}